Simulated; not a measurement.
{"formula": "Ag3Zn7Al", "space_group": "P3m1", "property": "optical response and colour of a metal", "method": {"name": "r²SCAN", "program": "dft", "known_error": "In our tests on 21 metals, its reflectance near 633 nm missed the measured one by 4 percentage points in the median, but by 19 to 28 in copper, TiN and AuAl₂, and in an earlier test by 38 in VN."}, "notes": ["The spectrum is that of independent particles, without local fields or spin–orbit coupling. The free electrons' damping isn't calculated, but taken as 0.1 eV. The transitions between bands are smeared by 0.1 eV, and their lifetimes, which would smooth peaks and dips, are left out.", "A reflectance is a flat surface's at normal incidence, and the colour is that of its mirror reflection in daylight. They and ε are means over polarisations. The film is free-standing and has that mean ε, and the sunlight is AM1.5G. The sphere is far smaller than the wavelength, and a value for a range is a mean over photon energy.", "r²SCAN puts the filled d bands of Ag too high, so any transitions from them begin too low, in a true metal by some tenths of an eV.", "The lowest plasmon is taken as the first energy at which ε₁ rises through zero with an ε₂ under 2, or under 5 if that zero is sharp. The strongest peak of energy loss can lie far higher. Over 8 eV ε₁ often grazes zero, so the plasmon can be many eV wide, and another zero could have counted. Its energy hasn't been tested against measurement."], "values": {"unscreened_plasma_energy_of_free_electrons_eV": 6.79, "least_unscreened_plasma_energy_over_polarisations_eV": 6.53, "polarisation_of_plasmon_and_onset": "none, as they are those of the mean ε", "lowest_plasmon_eV": 10.75, "interband_onset_eV": null, "reflectance_percent": {"450 nm": 81, "550 nm": 79, "633 nm": 79, "650 nm": 79}, "permittivity_at_633_nm": {"ε1": -26, "ε2": 25}, "interband_ε2": {"0.5 eV": 137, "0.75 eV": 82, "1 eV": 54, "1.25 eV": 41, "1.5 eV": 37, "2 eV": 23, "3 eV": 9.6, "5 eV": 2.5}, "plasmonic_quality_−ε1/ε2_at_633_nm": 1.1, "colour_CIELAB": {"L*": 92, "a*": 0, "b*": -1, "C*": 1}, "sunlight_absorbed_by_an_opaque_piece_percent": 20, "daylight_through_a_10_nm_film_percent": 15, "width_of_hyperbolic_range_eV": 0.0, "absorption_of_a_small_sphere_in_water_um2_per_um3": {"400 to 700 nm": 6.9, "700 to 1350 nm": 2.4}, "mean_interband_ε2_from_800_to_2500_nm": 63}, "structure": {"cell": {"a": 5.521, "c": 6.668}, "sites": [["Ag", "3d", 0.1666, 0.8334, 0], ["Zn", "1a", 0, 0, 0.3335], ["Zn", "3d", 0.5025, 0.4975, 0.333], ["Zn", "3d", 0.8315, 0.1685, 0.6638], ["Al", "1b", "1/3", "2/3", 0.6697]], "relaxed_in": "r²SCAN", "starting_structure": "a calculated one from the Alexandria database"}, "ground_state": {"method": "r²SCAN", "program": "dft", "energy_above_hull_meV_per_atom": 84, "magnetic_order": "none"}, "notes_on_the_results": {"notes": ["The free electrons' plasma energy is 6.79 eV (6.9 across c and 6.5 along c). With the transitions between bands, the lowest plasmon lies at 10.75 eV, where the mean ε₁ rises through zero and ε₂, with the free electrons' part, is 1.1.", "The mean ε₂ of the transitions between bands is already over 1 at 0.3 eV, the lowest energy that is looked at, so no onset is given. A clear window, in which it stays under 1 just above the plasmon, is looked for only where the plasmon lies under 5 eV.", "At 633 nm, by axis, ε is −35 + 19i across c and −8.6 + 35i along c. Depending on the polarisation, it reflects 86% across c and 67% along c, a contrast of 19 points.", "The absorption of a small sphere of it in water has no strong, clear peak between 0.5 and 5 eV, but rises to 190 μm² per μm³ by 5 eV. The sphere's plasmon needs ε₁ near −3.5 and a small ε₂.", "From 1.40 eV to 1.67 eV, ε₁ is negative for one polarisation and positive for another. But to count as hyperbolic it has to be larger in size than ε₂ in both, and no such range is 0.05 eV wide. Within that stretch it comes nearest at 1.48 eV, where ε is −47 + 43i across c and 3.5 + 30i along c."]}, "run_times": {"this_property": ["r²SCAN single point with independent-particle optics (11 atoms, 448 k-points, 128 bands, k·p interpolation between the k-points): 1.9 min on 4 vCPUs (AMD EPYC)."]}}